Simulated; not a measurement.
{"property": "core-level binding energies and their shifts (XPS)", "surface": "bare NiSi(010), in the setting Pnma, whose b is the shortest axis", "species": "NiCp2 (bis(cyclopentadienyl)nickel), adsorbed whole. 2 of its C are each bonded to 1 Si of the surface. Within the adsorbate 1 Ni–C bond opened.", "structure_from": "r²SCAN+rVV10 in our DFT code relaxed it, after a search with a learned potential. It's the lowest structure found in which the adsorbate stays whole, and its reactions, which may lead lower, weren't searched for. In that functional it lies at -2.11 eV from the clean slab and the free adsorbate.", "series": ["Core levels after adsorption of compounds of Ni on bare NiSi(010), in the setting Pnma, whose b is the shortest axis, changing the ligands", "Core levels after adsorption of the compounds MCp2 on bare NiSi(010), in the setting Pnma, whose b is the shortest axis, changing the central atom M", "Core levels after adsorption of NiCp2 on bare silicides and aluminides, changing the compound"], "slab": "The slab was cut from the bulk crystal, with 5 atomic layers. The lowest 2 are held at the bulk's places. Here its cell has 41 Ni, 40 Si, 10 C and 10 H in all, on 1.13 nm², which makes 0.89 of the added species per nm². This five-layer slab takes a (1×2) distortion of up to 0.5 Å, which is calculated and not a measured one, and an adsorbate can change it. The clean face is metastable, as a rearranged form of a slab of 80 atoms lies about 0.1 eV lower in r²SCAN+rVV10.", "definition": "A binding energy is the energy that takes one electron out of that atom's core shell, with the other electrons relaxed and the nuclei held, as in the main line of an X-ray photoelectron spectrum (XPS). It counts from the Fermi level. For a shift from a gas, the clean face's work function is added. A shift is this line less the other, so that a positive one is a higher binding energy. Its initial-state part is the change in the depth of the shell's Kohn–Sham level without a hole, and its final-state part is the rest, which is negative where the hole is better screened. Satellites, multiplets and vibrations are left out.", "method": "Plane-wave PAW DFT in VASP 6.6.1, in r²SCAN, RPBE and PBEsol, all on that one structure, with a cutoff of 450 eV, real-space projectors, Gaussian smearing of 0.15 eV, a shifted 3×3 mesh, and the Coulomb kernel cut off across the vacuum. The PAW files are Ni, Si_GW, C and H. Each energy is the difference of two self-consistent total energies, with and without the hole (ΔSCF). The hole is spherical and has no spin, and the rest of the core is frozen. The runs have no spin. The electron goes to the Fermi level. Our own classical correction, for a charge and its mirror image with the calculated dipole, takes out the repulsion of the hole's periodic images. Charges are Bader's, from critic2, and count the hole's own. They're only a rough guide to a shift, since a hole makes its atom's basin swell, and the border between two atoms of one element moves easily. So a species' gain of Bader electrons overstates what the hole draws from the slab, most of all where its atom is bonded to the surface. A bond here is a distance within about 0.4 Å of the sum of two covalent radii.", "scale": "The calculation gives only differences, so each functional is made to match one measured line of each element, which no shift depends on: Ni 2p3/2 at 852.8 eV from the Fermi level in NiAl (as given by Hsu et al., 1988); C 1s at 290.84 eV in CH4 gas (as given by Wang and Chong, 2025); Si 2p3/2 at 107.1 eV in SiH4 gas (our estimate from the 107.3 eV that Ozaki et al., 2016 give for Si 2p, which we take for the doublet's centre).", "known_errors": "Our lab check was on faces of metals, clean and with atoms or small molecules. r²SCAN missed 19 measured shifts of the substrate's own top atoms by 0.07 eV on average, or 20% of their mean size (RPBE by 0.06 eV and PBEsol by 0.06 eV), and by 0.1 at most, and had the right sign in 15 of the 15 of 0.2 eV or more. It missed 34 binding energies by 0.20 eV on average, or 0.05% (RPBE by 0.26 eV and PBEsol by 0.27 eV), and by 0.7 at most. In a change of those from one species or surface to another it missed by 0.29 eV, or 23% of the changes' mean size. That met our own marks. It had no case like this one, with such a species on this sort of substrate, so these values' errors may be larger. A transition metal's own line in a compound is less sure: r²SCAN missed 6 measured shifts of Ti, Cr, Fe and Co between gases by 0.45 eV on average, or 18% (HSE06 by 0.30 eV). The scale of Ni is set in a metallic crystal, and carries over to other materials less well. On such scales r²SCAN's binding energies of gases were off from measurements by -0.1 to +0.1 eV for Sn, -1.2 to -0.3 eV for Ti, -1.1 to -0.3 eV for Cr, +0.3 to +0.4 eV for Fe and +0.2 to +0.9 eV for Co (at most 0.3%), and no other element was tested. A distance between such a line and another element's has that error too, and shifts between like compounds should be surer. On the molecules by which we chose the PAW files, r²SCAN's shifts differed on average from those of all-electron PySCF, whose whole core relaxes, by 0.08 eV for Ni (8%; 3 molecules; 0.23 eV in the final-state part alone), 0.05 eV for C (1%; 10 molecules; 0.03 eV in the final-state part alone) and 0.18 eV for Si (7%; 6 molecules; 0.11 eV in the final-state part alone). In tests on Al, Cu or Ru, a line moved by 0.02 eV on average and 0.07 at most with the holes twice as far apart, at the same coverage (6 holes, in PBEsol); by 0.01 eV on average and 0.02 at most with a finer k-mesh (6 holes, in PBEsol); by 0.04 eV on average and 0.14 at most with a cutoff of 600 eV and exact projectors (6 holes, in r²SCAN). At the top of a tall species the holes' distance moved one by 0.11 eV. No thicker slab of a metal was tested. No shift of a surface species from a free molecule was checked against measurements, and such a one also has the error of the face's vacuum level. The lines are for this coverage, and include the field of the species in the other cells. In three PBEsol tests outside metals, a quarter of the coverage moved a line by 0.14 to 0.37 eV, or 14 to 27% of the species' change to the vacuum level. A line also depends on its structure: bonds 0.02 Å shorter moved one molecule's Hf 4f by 0.22 eV.", "doubts_on_the_structure": ["It counts as whole, but has 2 Ni–C bonds stretched by over 18%, and so has gone part of the way to a reaction."], "substrate": {"about": "Its own lines are of a hole in a supercell of 96 atoms of the bulk crystal, at the slab's calculated lattice. The scales' crystals have lattices of their own, so even a pure metal's line can differ a little from the one that sets its scale.", "binding_energy_eV": {"Ni 2p3/2": {"r²SCAN": 853.74, "RPBE": 853.68, "PBEsol": 853.66}, "Si 2p3/2": {"r²SCAN": 99.57, "RPBE": 99.68, "PBEsol": 99.77}}, "clean_face's_work_function_eV": {"r²SCAN": 4.72, "RPBE": 4.54, "PBEsol": 4.73}, "work_function_with_the_species_in_r²SCAN_eV": 4.25}, "lines": [{"line": "Ni 2p3/2", "atom": "Ni1", "which_is": "Ni in NiCp2, bonded to 8 C", "atoms_like_it_with_itself": 1, "bond_lengths_ang": {"C": "1.90 to 2.15"}, "height_over_the_clean_face's_outermost_heavy_atom_ang": 4.1, "doubt": "The hole draws much of an electron from the slab, although it lies over 4 Å above the surface. That state may be weak in a spectrum, whose main line would then lie higher.", "binding_energy_eV": {"r²SCAN": 853.26, "RPBE": 853.23, "PBEsol": 853.21}, "shifts": [{"from": "the substrate's own line", "eV": {"r²SCAN": -0.48, "RPBE": -0.45, "PBEsol": -0.46}, "initial-state_part_in_r²SCAN_eV": -0.98, "final-state_part_in_r²SCAN_eV": 0.5}, {"from": "free Ni(CO)4's Ni bonded to 4 C", "eV": {"r²SCAN": -3.84, "RPBE": -3.88, "PBEsol": -3.83}, "initial-state_part_in_r²SCAN_eV": -1.81, "final-state_part_in_r²SCAN_eV": -2.03}], "in_r²SCAN": {"bader_charge_without_and_with_the_hole_e": [0.6, 0.66], "species'_gain_of_bader_electrons_with_the_hole": 0.76, "correction_for_the_hole's_images_already_included_eV": -0.01}}, {"line": "C 1s", "atom": "C2", "which_is": "C in NiCp2, bonded to H and 2 C, and to Si of the surface", "atoms_like_it_with_itself": 2, "bond_lengths_ang": {"H": [1.09], "C": [1.52, 1.57], "surface Si": [1.94]}, "height_over_the_clean_face's_outermost_heavy_atom_ang": 1.8, "binding_energy_eV": {"r²SCAN": 283.93, "RPBE": 283.98, "PBEsol": 284.07}, "shifts": [{"from": "free CH4's C bonded to 4 H", "eV": {"r²SCAN": -2.19, "RPBE": -2.32, "PBEsol": -2.04}, "initial-state_part_in_r²SCAN_eV": 1.66, "final-state_part_in_r²SCAN_eV": -3.85}], "in_r²SCAN": {"bader_charge_without_and_with_the_hole_e": [-0.55, -1.27], "species'_gain_of_bader_electrons_with_the_hole": 0.59, "range_of_the_like_atoms'_initial-state_shifts_from_this_one_eV": [0.0, 0.07], "correction_for_the_hole's_images_already_included_eV": -0.02}}, {"line": "C 1s", "atom": "C3", "which_is": "C in NiCp2, bonded to H, 2 C and Ni", "atoms_like_it_with_itself": 8, "bond_lengths_ang": {"H": [1.08], "C": [1.42, 1.44], "Ni": [2.06]}, "height_over_the_clean_face's_outermost_heavy_atom_ang": 5.7, "doubt": "With a hole in every cell the work function is under 2 eV, so the species probably draws too many electrons. In one such test, putting the holes twice as far apart cut those by 30%, and the line by 0.11 eV. The hole draws much of an electron from the slab, although it lies over 4 Å above the surface. That state may be weak in a spectrum, whose main line would then lie higher.", "binding_energy_eV": {"r²SCAN": 284.65, "RPBE": 284.65, "PBEsol": 284.7}, "shifts": [{"from": "free CH4's C bonded to 4 H", "eV": {"r²SCAN": -1.47, "RPBE": -1.65, "PBEsol": -1.41}, "initial-state_part_in_r²SCAN_eV": 1.62, "final-state_part_in_r²SCAN_eV": -3.09}], "in_r²SCAN": {"bader_charge_without_and_with_the_hole_e": [-0.12, -1.25], "species'_gain_of_bader_electrons_with_the_hole": 0.6, "range_of_the_like_atoms'_initial-state_shifts_from_this_one_eV": [-0.17, 0.43], "correction_for_the_hole's_images_already_included_eV": -0.24}}, {"line": "Si 2p3/2", "atom": "Si4", "which_is": "surface Si bonded to 4 Ni and Si, and to C of the species", "atoms_like_it_with_itself": 2, "bond_lengths_ang": {"Ni": [2.31, 2.4, 2.42, 2.46], "Si": [2.47], "species C": [1.96]}, "height_over_the_clean_face's_outermost_heavy_atom_ang": 0.2, "binding_energy_eV": {"r²SCAN": 99.24, "RPBE": 99.34, "PBEsol": 99.46}, "shifts": [{"from": "the substrate's own line", "eV": {"r²SCAN": -0.33, "RPBE": -0.34, "PBEsol": -0.31}, "initial-state_part_in_r²SCAN_eV": -0.4, "final-state_part_in_r²SCAN_eV": 0.07}], "in_r²SCAN": {"bader_charge_without_and_with_the_hole_e": [0.84, -0.12], "correction_for_the_hole's_images_already_included_eV": 0.0}}], "agreement_of_the_functionals": {"shifts_whose_sign_they_agree_on": 5, "shifts_whose_sign_they_disagree_on": 0, "their_mean_span": "0.13 eV, or 8% of the shifts' mean size"}, "clean_face's_top_atoms'_binding_energies_in_r²SCAN_eV": ["Si bonded to 4 Ni and Si, 0.0 Å deep: 98.99", "Ni bonded to 4 Si, 0.0 Å deep: 852.90", "Si bonded to 5 Ni, 0.0 Å deep: 99.49", "Ni bonded to 5 Si, 0.1 Å deep: 852.82", "Ni bonded to 6 Si, 1.4 Å deep: 853.49", "Si bonded to 6 Ni and Si, 1.7 Å deep: 99.35", "Ni bonded to 6 Si, 2.0 Å deep: 853.55"], "structure": {"about": "In Å, with z along the outward normal. The atoms with lines are numbered, and the rest of the species and the slab's nearest atoms follow.", "cell_ang": [[10.179, 0.0, 0.0], [0.0, 11.095, 0.0], [0.0, 0.0, 23.0]], "atoms": ["Ni1 0.00 0.00 0.00", "C2 1.49 -0.60 -2.29", "C3 1.22 -0.33 1.63", "Si4 -0.47 -2.29 -3.96", "C 0.27 -1.37 1.53", "C 0.51 0.90 1.83", "C -0.87 0.62 1.87", "C -1.03 -0.77 1.64", "H 0.48 -2.42 1.39", "H 2.29 -0.44 1.57", "H 0.97 1.88 1.94", "H -1.67 1.34 1.99", "H -1.97 -1.30 1.58", "C -0.84 -0.61 -1.69", "C 0.21 -1.51 -2.29", "C 1.02 0.64 -1.56", "C -0.41 0.76 -1.70", "H -1.89 -0.90 -1.66", "H 0.39 -2.39 -1.67", "H 2.35 -1.09 -1.83", "H 1.68 1.50 -1.43", "H -1.03 1.65 -1.65", "Si 1.88 0.12 -4.04", "Ni -2.21 -3.80 -4.14", "Ni 0.39 -0.78 -5.62", "Ni -2.13 -1.37 -5.45", "Ni 0.29 -4.62 -4.22", "Si 1.26 -3.00 -5.57", "Ni 0.25 1.74 -4.05", "Ni -2.25 2.44 -4.24", "Si -3.12 0.27 -4.15", "Ni 2.82 2.37 -4.24", "Si -1.28 -4.86 -5.81", "Si -0.56 -1.94 -7.34", "Si 4.50 -2.45 -4.14", "Si -0.47 3.98 -4.14"]}, "run_times": ["the ground state of a slab in VASP, in PBEsol and then RPBE and then r²SCAN (101 atoms): 2,359 s on 16 vCPUs (AMD EPYC).", "a core hole of a slab in VASP, in PBEsol and then RPBE and then r²SCAN, 4 runs (101 atoms): 2,045 to 2,747 s each on 16 vCPUs (AMD EPYC)."]}